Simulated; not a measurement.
{"formula": "NbV3W4", "space_group": "P4/mmm", "property": "orbital make-up of the electronic states", "method": {"name": "r²SCAN, with Löwdin's projections of the states", "program": "our DFT code", "known_error": "In our tests on 61 crystals, our DFT code and VASP agreed within 0.05 eV on a centre and 1 point on a share nine times in ten, but another choice of orbitals often changes a share by 10 to 60% of itself, and typically moves a centre by 0.1 eV, or by 0.3 for an early metal's d and 0.7 for a metal's p."}, "notes": ["Our DFT code projects the states on free atoms' orbitals, made orthogonal by Löwdin's method, and our own script averages over energy, so counts and shares are approximate.", "A shell's centre is the mean energy of the middle 80% of its filled states, over all its element's atoms, and its marks are the means around their 10% and 90% points. Its count includes its share of the bonds, so a formally empty shell has one too.", "Energies are from the Fermi level, and states are counted down to −17 eV. A shell may have gaps between its marks, so its centre is a mean and needn't be a level. Weight in a distant band can pull a mark far out, and the centre too.", "Densities of states are of both spins, and are converged to about 5%, except beside narrow peaks and in dips. Those at the Fermi level are averaged over about 0.1 eV, so beside a steep edge they take in its tail.", "The rest of the states lies in shells that aren't named, such as most elements' outer s, or in no orbital, as between the atoms. Most metals' empty p shells aren't projected on, so their neighbours' counts and shares take in part of that weight.", "These states are calculated without spin–orbit coupling, which would split W 5d."], "structure": {"cell": {"a": 4.394, "c": 6.227}, "sites": [["Nb", "1a", 0, 0, 0], ["V", "1b", 0, 0, 0.5], ["V", "1c", 0.5, 0.5, 0], ["V", "1d", 0.5, 0.5, 0.5], ["W", "4i", 0, 0.5, 0.2559]], "relaxed_in": "r²SCAN", "starting_structure": "a calculated one from the Alexandria database"}, "values": {"filled_shells": {"Nb 4d": {"electrons_per_atom": 4.4, "centre_eV": -2.34, "lower_mark_eV": -4.3, "upper_mark_eV": -0.6}, "V 3d": {"electrons_per_atom": 3.9, "centre_eV": -1.55, "lower_mark_eV": -3.6, "upper_mark_eV": -0.3}, "W 5d": {"electrons_per_atom": 5.0, "centre_eV": -2.12, "lower_mark_eV": -4.0, "upper_mark_eV": -0.5}}, "states_at_the_fermi_level_per_eV_per_atom": 0.77, "mean_states_per_eV_per_atom_in_ranges_from_the_fermi_level": {"−1.5 to 0 eV": 1.36, "−0.3 to 0 eV": 1.09, "0 to 0.3 eV": 0.56, "0 to 1.5 eV": 0.48}, "shares_at_the_fermi_level_percent": {"V 3d": 39, "W 5d": 38, "Nb 4d": 7, "the rest": 16}, "states_at_the_fermi_level_per_eV_per_atom_of_its_element": {"Nb 4d": 0.45, "V 3d": 0.81, "W 5d": 0.58}}, "ground_state": {"method": "r²SCAN", "program": "our DFT code", "energy_above_hull_meV_per_atom": 56, "magnetic_order": "none"}, "notes_on_the_results": {"notes": ["Within 1.5 eV of the Fermi level the density of states, per eV and atom and averaged over about 0.1 eV, is highest (1.76) at −0.70 eV. It stays above half of that from −2.33 to −0.03 eV, which reaches beyond those 1.5 eV. Within 1.5 eV of the Fermi level it is lowest (0.37) at +0.70 eV."]}, "run_times": {"this_property": ["Our DFT code, r²SCAN single point with density of states (8 atoms, 384 k-points, 2,475-point k-mesh for the density of states): 15 s on 16 vCPUs (AMD EPYC)."]}}